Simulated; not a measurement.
{"formula": "NbS4", "space_group": "C2/c", "property": "point defect", "of": {"defect": "F on S's site", "site": ["S", "8f", 0.2265, 0.3099, 0.7564]}, "method": {"name": "HSE06 supercell at one k-point, with the atoms held where r²SCAN+rVV10 left them after a search in PBEsol, and corrected for its size", "program": "VASP 6.6.1, with our DFT code for the band gap and the permittivities, and pydefect 0.10.1 for the correction", "known_error": "Twenty donors' levels were 0.13 eV from measured ones on average, but the eight deeper than 0.1 eV were 0.3 off and the worst 1.2."}, "notes": ["Charges from +1 to −1 were calculated, in a supercell of 60 atoms whose images lie 10.5 Å apart. There, at one mean-value k-point, away from Γ, VASP relaxed twelve defect structures with PBEsol, and then, with r²SCAN+rVV10, the best at each charge that the defect held. A relaxation stops, often at its first step in the second functional, once it is predicted to gain under 4 meV more in the first or 8 meV in the second, and that gain is counted. One that runs out of steps may have up to 50 meV left. The size correction (after Kumagai and Oba) uses a static permittivity of 5.1 to 11.8 by axis. Of three sites it is on the one that is lowest at a charge of +1, by 0.04 and 0.41 eV in PBEsol. Its other charges were started only there, and on another site its levels may differ. Of the four sites that S has, only three were calculated.", "Only the nearest neighbours are listed, so longer bonds may be left out."], "caution": "Some of these results are doubtful; see the notes after them.", "values": {"host_band_gap_eV": 1.61, "stable_charges": [0, -1], "further_charges_may_be_stable": true, "transition_levels": [{"charges": "0/-1", "above_valence_band_eV": 0.46, "below_conduction_band_eV": 1.15}]}, "structure": {"cell": {"a": 13.261, "b": 10.491, "c": 7.012, "beta": 112.78}, "sites": [["Nb", "8f", 0.133, 0.2516, 0.3828], ["S", "8f", 0.0114, 0.1539, 0.019], ["S", "8f", 0.03, 0.3488, 0.0361], ["S", "8f", 0.2265, 0.3099, 0.7564], ["S", "8f", 0.2474, 0.4407, 0.5558]], "relaxed_in": "r²SCAN+rVV10", "starting_structure": "a guess, made by putting other elements into another crystal's structure, and relaxing or resizing it with learned potentials"}, "ground_state": {"method": "r²SCAN+rVV10", "program": "our DFT code", "energy_above_hull_meV_per_atom": 16, "magnetic_order": "none"}, "notes_on_the_results": {"notes": ["VASP then ran HSE06 on two of the defect's structures and on the perfect cell, with the atoms held. Those are the states that were stable in r²SCAN or might become so, and the hybrid hasn't tested any other charge. The valence-band top is the perfect cell's highest level, moved by r²SCAN's step from its k-point to the true top, and the gap of 1.6 eV is HSE06's by our DFT code.", "As the Fermi level rises through the gap, the defect's charge goes from 0 to −1. (0/−1) lies 0.46 eV above the valence-band top and 1.15 eV below the conduction-band bottom. No positive state was found to be stable in the gap.", "Counting from the valence-band top, the study from r²SCAN+rVV10's energies, in the same gap, has (0/−1) at 0.49 eV.", "At a charge of 0, with one unpaired electron and 71% of the atoms' spin on two Nb, it has 2 Nb at 2.20 Å, where S had 1 S at 2.06 Å and 2 Nb at 2.50 Å (of which 1 S is now 2.77 Å away), and lies 1.0 Å off the site. At a charge of −1, it has 2 Nb at 2.19 Å, where S had 1 S at 2.06 Å and 2 Nb at 2.50 Å (of which 1 S is now 2.82 Å away), and lies 1.0 Å off the site.", "The study in r²SCAN has this doubt. By a count of its electrons it could be a donor, but no run at a positive charge gave a state that is counted. r²SCAN's valence band lies above HSE06's, and may cover a donor level. So any level near that band may be wrong, and a positive charge may be stable.", "The remaining notes are on the crystal's structure and ground state.", "Learned potentials relaxed some other structures of this formula and put them higher, and DFT didn't calculate them, so one may still be lower.", "At its size, the gap in r²SCAN+rVV10 is typically 20 to 40% too narrow, by our tests, and can be under half the real one."]}, "run_times": {"this_property": ["Our DFT code, r²SCAN single point (20 atoms, 24 k-points): 9 s on 4 vCPUs (AMD EPYC).", "Our DFT code, r²SCAN single point (20 atoms, 96 k-points): 10 s on 16 vCPUs (AMD EPYC).", "Our DFT code, r²SCAN single point with band energies, 2 runs (20 atoms, 24 k-points): 12 s (bands at 68 k-points) and 13 s (bands at 54 k-points) on 16 vCPUs (AMD EPYC).", "Our DFT code, r²SCAN single point with band energies, 2 runs (20 atoms): 16 s (24 k-points, bands at 15 k-points) and 16 s (45 k-points, bands at 4 k-points) on 4 vCPUs (AMD EPYC).", "Our DFT code, HSE06 single point with band energies (20 atoms, 36 k-points, bands at 5 k-points): 2.7 min on 32 vCPUs (AMD EPYC).", "Our DFT code, r²SCAN DFPT Γ-point phonons, permittivity and Born charges with their ground state (20 atoms, 60 k-points, further k-points of its own for the field's response): 2.2 min on 16 vCPUs (AMD EPYC).", "pydefect, finite-size charge corrections, 12 runs: 2 to 4 s each on 4 vCPUs, summing to 35 s.", "Its runs, timed or not, include those on the perfect crystal, and the semilocal search for the defect's structures."]}}